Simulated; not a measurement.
{"material": "amorphous Nb₀.₇Ga₀.₃O₂.₂ on GaN", "family": "amorphous insulators on GaN and silicon carbide", "design": {"channel": "GaN", "host": "Nb", "guest": "Ga", "share": 0.3, "nitrogen": 0}, "what": "one cell of amorphous Nb₀.₇Ga₀.₃O₂.₂", "formula": "Ga9Nb21O66", "method": "Quenched from the melt with the learned potential PET-MAD, which also gave the vibrations, and relaxed with its cell in r²SCAN (our DFT code). The gap with vibrations is from one snapshot, so its difference from the gap at rest is noisy. A gap is at Γ. It passes over one filled level for every 20 anions, and up to as many empty ones that are spread over fewer than ten atoms. The number of empty levels that are passed over is 0 in r²SCAN, 0 in HSE06, and in dielectric-dependent PBE0 0 at rest and 1 in the snapshot. So those four gaps may not all end on the same level. With no empty level passed over in each, and the same filled ones, the gaps would be 3.78, 4.84, 5.77 and 5.22 eV. Our DFT code is version 0.2.0, and VASP is version 6.6.1, in our patched build r10. PET-MAD gives forces in two ways, as the gradient of its energy and by a quicker direct prediction, which needn't agree with it. This cell was quenched with the gradient, and the glasses in the method's own check against measurements with the direct forces. The optical permittivity is from r²SCAN in VASP.", "check_against_measurements": {"summary": "Barriers for holes were compared with 18 photoemission values from three groups, mostly of simple oxides on GaN. A change of insulator within one group's values was 0.63 eV off, against 1.03 eV for predicting no change, but among the metal oxides alone it was hardly better than predicting no change. Barriers for electrons failed the same check (1.6 eV off, no better than no change), and oxynitrides, the interface's own dipole and the other properties are unchecked.", "properties": {"barrier for holes": {"bar": "missed, with an error in a change of 0.63 eV, where 0.5 was allowed and predicting no change gives 1.03", "least_change_taken_as_resolved": "0.65 eV"}}, "failed": {"barrier for electrons": "an error in a change of 1.63 eV, against a bar of 0.50 and 1.60 for predicting no change"}}, "known_limit": "Against 12 measured cases on GaN and SiC, ten of this method's conduction edges were within about 0.8 eV, as often high as low. MgO's was about 3 eV too low, and that of an oxide of Al and Ti 1.5 eV too high. So a change in the barrier for electrons between insulators was no better than predicting none.", "caveats": ["By our own rule, a cell is partly crystallised if its cations' strongest Bragg peak is over half a perfect crystal's. Glassy ones have 0.15 to 0.4 of it, and some lie between.", "The hybrid's gaps of these glasses can miss those of real films by about 2 eV either way. Silica's is 9.9 eV against a measured 8.9 (Afanas'ev and Stesmans, 2000), and MgO's barriers on GaN are 2.3 eV for holes and 0.1 for electrons, against a measured 1.2 and 2.8 (Supardan and colleagues, 2019)."], "quench_ps": 14.1, "partly_crystallised": false, "density_g_cm3": 4.083, "optical_permittivity_zz": 3.743, "gap_ev": {"r2scan": 3.779, "hse06": 4.841, "dielectric_dependent_pbe0": 5.769, "dielectric_dependent_pbe0_with_vibrations": 5.571}, "cations": {"Ga": {"anions_around": 4.667, "median_bond_angstrom": 1.867}, "Nb": {"anions_around": 5.286, "median_bond_angstrom": 1.947}}, "largest_force_left_ev_angstrom": 0.028, "structure_from_learned_potential": {"lattice_angstrom": [[11.406, 0.0, 0.0], [0.0, 11.406, 0.0], [0.0, 0.0, 11.406]], "sites_fractional": [["O", 0.724, 0.1356, 0.6449], ["Ga", 0.7753, 0.1601, 0.4931], ["O", 0.8043, 0.4485, 0.679], ["O", 0.6392, 0.1375, 0.0863], ["Nb", 0.5093, 0.0238, 0.1302], ["O", 0.55, 0.3642, 0.2601], ["O", 0.4901, 0.7285, 0.9177], ["Nb", 0.7859, 0.9511, 0.3004], ["O", 0.8527, 0.7598, 0.7305], ["O", 0.2852, 0.8918, 0.8847], ["O", 0.8841, 0.5603, 0.4645], ["O", 0.5105, 0.9288, 0.0074], ["O", 0.1006, 0.712, 0.3591], ["O", 0.2083, 0.0617, 0.2057], ["Ga", 0.1745, 0.9305, 0.7682], ["Nb", 0.8055, 0.6115, 0.7597], ["O", 0.3274, 0.0264, 0.7183], ["O", 0.5641, 0.5088, 0.066], ["Nb", 0.7174, 0.4816, 0.5057], ["O", 0.0398, 0.9942, 0.8388], ["O", 0.5502, 0.9978, 0.7982], ["O", 0.6602, 0.8677, 0.6201], ["Nb", 0.1403, 0.8398, 0.4904], ["Nb", 0.5971, 0.6736, 0.0311], ["Nb", 0.245, 0.1675, 0.0911], ["O", 0.217, 0.7378, 0.586], ["O", 0.7476, 0.6094, 0.1287], ["O", 0.7988, 0.3315, 0.5024], ["O", 0.6931, 0.621, 0.6044], ["O", 0.4354, 0.1366, 0.291], ["O", 0.931, 0.7669, 0.9696], ["O", 0.1237, 0.6169, 0.0302], ["Nb", 0.663, 0.466, 0.1921], ["Ga", 0.5648, 0.7417, 0.5797], ["O", 0.4411, 0.8, 0.6989], ["Nb", 0.1156, 0.6247, 0.8666], ["O", 0.1142, 0.2506, 0.3719], ["O", 0.8441, 0.1131, 0.2453], ["Nb", 0.0948, 0.1289, 0.476], ["O", 0.1553, 0.4486, 0.8217], ["O", 0.5183, 0.7126, 0.1757], ["O", 0.1393, 0.1804, 0.9673], ["O", 0.3972, 0.1245, 0.049], ["O", 0.3873, 0.6006, 0.364], ["Nb", 0.5092, 0.2496, 0.3831], ["O", 0.269, 0.6411, 0.8138], ["O", 0.7045, 0.6168, 0.8822], ["O", 0.9554, 0.2497, 0.7799], ["Nb", 0.338, 0.1516, 0.6214], ["Nb", 0.9275, 0.6934, 0.3903], ["Nb", 0.7875, 0.1907, 0.1176], ["O", 0.2707, 0.7212, 0.198], ["O", 0.278, 0.4972, 0.5994], ["O", 0.7962, 0.7808, 0.3327], ["O", 0.7775, 0.3554, 0.147], ["Ga", 0.9369, 0.8605, 0.8318], ["Nb", 0.4185, 0.7488, 0.3067], ["O", 0.6948, 0.5273, 0.3465], ["Ga", 0.2273, 0.3529, 0.3164], ["O", 0.8902, 0.902, 0.1703], ["Nb", 0.44, 0.8756, 0.8476], ["Ga", 0.004, 0.1416, 0.8902], ["O", 0.9594, 0.5715, 0.8173], ["O", 0.0716, 0.9909, 0.3987], ["Nb", 0.6922, 0.9918, 0.7166], ["Ga", 0.3111, 0.0126, 0.3251], ["O", 0.1707, 0.2141, 0.6191], ["Ga", 0.4138, 0.496, 0.4867], ["Nb", 0.9169, 0.325, 0.6438], ["Nb", 0.8514, 0.7559, 0.1059], ["O", 0.1633, 0.493, 0.2717], ["O", 0.6395, 0.9697, 0.2425], ["O", 0.5211, 0.7845, 0.4272], ["O", 0.8087, 0.965, 0.8244], ["Nb", 0.1391, 0.6341, 0.2039], ["O", 0.3547, 0.3549, 0.416], ["O", 0.9435, 0.1789, 0.5432], ["Nb", 0.2055, 0.382, 0.6867], ["O", 0.6584, 0.1929, 0.3851], ["O", 0.7029, 0.8032, 0.0442], ["O", 0.0866, 0.7803, 0.8011], ["O", 0.4638, 0.6104, 0.5948], ["Ga", 0.3335, 0.6648, 0.67], ["O", 0.4786, 0.176, 0.5404], ["O", 0.3436, 0.2905, 0.7198], ["O", 0.803, 0.0057, 0.4495], ["O", 0.5652, 0.4135, 0.4996], ["O", 0.0477, 0.4056, 0.6063], ["O", 0.9727, 0.7938, 0.5097], ["O", 0.4145, 0.9241, 0.2271], ["O", 0.2598, 0.3073, 0.1663], ["O", 0.2725, 0.095, 0.4659], ["O", 0.8849, 0.1589, 0.9961], ["O", 0.1306, 0.9585, 0.6115], ["O", 0.9604, 0.6613, 0.2089], ["O", 0.2824, 0.8628, 0.393]]}, "structure_after_r2scan": {"lattice_angstrom": [[11.654, 0.033, -0.159], [0.033, 11.39, 0.19], [-0.159, 0.19, 11.142]], "sites_fractional": [["O", 0.734, 0.136, 0.6403], ["Ga", 0.7848, 0.1618, 0.4863], ["O", 0.8064, 0.4428, 0.682], ["O", 0.6343, 0.1366, 0.0773], ["Nb", 0.5044, 0.0292, 0.1267], ["O", 0.5469, 0.3723, 0.2576], ["O", 0.494, 0.7396, 0.9045], ["Nb", 0.7797, 0.9497, 0.3028], ["O", 0.8534, 0.7507, 0.7225], ["O", 0.2829, 0.8904, 0.868], ["O", 0.8827, 0.568, 0.4809], ["O", 0.4951, 0.9355, 0.002], ["O", 0.1015, 0.7143, 0.3681], ["O", 0.2144, 0.0662, 0.2083], ["Ga", 0.1549, 0.9107, 0.7728], ["Nb", 0.806, 0.6044, 0.7611], ["O", 0.3641, 0.0388, 0.7265], ["O", 0.5648, 0.5139, 0.0562], ["Nb", 0.7142, 0.4806, 0.5082], ["O", 0.0313, 0.9809, 0.8461], ["O", 0.5655, 0.9988, 0.7942], ["O", 0.6564, 0.8642, 0.6133], ["Nb", 0.1453, 0.8426, 0.4879], ["Nb", 0.5963, 0.6815, 0.0197], ["Nb", 0.2429, 0.1746, 0.0902], ["O", 0.2164, 0.7434, 0.5981], ["O", 0.7453, 0.6117, 0.1324], ["O", 0.8022, 0.3335, 0.4978], ["O", 0.687, 0.6165, 0.607], ["O", 0.4397, 0.1387, 0.2898], ["O", 0.9208, 0.7597, 0.9762], ["O", 0.1189, 0.6073, 0.0366], ["Nb", 0.6617, 0.4678, 0.1856], ["Ga", 0.5604, 0.7383, 0.5817], ["O", 0.4387, 0.8061, 0.6906], ["Nb", 0.1143, 0.6084, 0.8698], ["O", 0.1218, 0.2508, 0.3743], ["O", 0.8327, 0.1147, 0.245], ["Nb", 0.1019, 0.1286, 0.4832], ["O", 0.1555, 0.4396, 0.8233], ["O", 0.5138, 0.7121, 0.1677], ["O", 0.1336, 0.1745, 0.9662], ["O", 0.3919, 0.1342, 0.0476], ["O", 0.3894, 0.5972, 0.3617], ["Nb", 0.5138, 0.2525, 0.3804], ["O", 0.2645, 0.6345, 0.8205], ["O", 0.7056, 0.6192, 0.8821], ["O", 0.9596, 0.2407, 0.7756], ["Nb", 0.3522, 0.1597, 0.6209], ["Nb", 0.9297, 0.6971, 0.3999], ["Nb", 0.7802, 0.1903, 0.1084], ["O", 0.2632, 0.725, 0.1993], ["O", 0.2722, 0.4986, 0.5937], ["O", 0.7953, 0.7783, 0.335], ["O", 0.7684, 0.3541, 0.1374], ["Ga", 0.9297, 0.8481, 0.8329], ["Nb", 0.4187, 0.7461, 0.2979], ["O", 0.6975, 0.525, 0.3456], ["Ga", 0.2315, 0.3538, 0.3189], ["O", 0.8801, 0.9062, 0.1713], ["Nb", 0.4369, 0.8955, 0.832], ["Ga", 0.9993, 0.1293, 0.8931], ["O", 0.9578, 0.5621, 0.8247], ["O", 0.08, 0.9949, 0.3986], ["Nb", 0.6967, 0.9883, 0.7063], ["Ga", 0.3187, 0.0142, 0.3302], ["O", 0.1807, 0.2129, 0.6236], ["Ga", 0.4121, 0.495, 0.4932], ["Nb", 0.9205, 0.3246, 0.6392], ["Nb", 0.8433, 0.7565, 0.1133], ["O", 0.1643, 0.4969, 0.2857], ["O", 0.6347, 0.97, 0.2437], ["O", 0.5193, 0.7793, 0.4227], ["O", 0.8085, 0.9547, 0.8206], ["Nb", 0.1359, 0.6368, 0.2106], ["O", 0.359, 0.3513, 0.4213], ["O", 0.9502, 0.1797, 0.5364], ["Nb", 0.2079, 0.3802, 0.6846], ["O", 0.6601, 0.1962, 0.3833], ["O", 0.6976, 0.8098, 0.0426], ["O", 0.0764, 0.767, 0.8052], ["O", 0.4595, 0.6073, 0.6052], ["Ga", 0.3358, 0.6682, 0.6801], ["O", 0.4897, 0.1802, 0.5426], ["O", 0.3515, 0.2993, 0.7161], ["O", 0.8069, 0.0036, 0.4534], ["O", 0.5652, 0.4162, 0.5035], ["O", 0.05, 0.4025, 0.602], ["O", 0.9778, 0.8031, 0.5121], ["O", 0.4141, 0.9264, 0.2278], ["O", 0.2533, 0.3159, 0.1632], ["O", 0.2811, 0.0956, 0.4699], ["O", 0.8794, 0.1549, 0.992], ["O", 0.1388, 0.9637, 0.6156], ["O", 0.9601, 0.6644, 0.2176], ["O", 0.2836, 0.8627, 0.3952]]}, "run_times": ["r²SCAN and HSE06 on the channel's crystal in our DFT code (4 atoms): 11 s on 16 vCPUs (Intel Xeon).", "melt and quench of the insulator on the channel with PET-MAD, 10 runs (286 atoms): 802 to 1,728 s each on 16 vCPUs (AMD EPYC, Intel Xeon).", "r²SCAN relaxation of the stack in our DFT code, 10 runs (376 atoms): 570 to 1,506 s each on 16 vCPUs (Intel Xeon).", "melt, quench and vibrations of the glass with PET-MAD, on its energy's gradient, 6 runs (96 atoms): 2,752 to 3,851 s each on 4 vCPUs (AMD EPYC).", "r²SCAN relaxation of the glass in our DFT code, 6 runs (96 atoms): 265 to 511 s each on 16 vCPUs (AMD EPYC, Intel Xeon).", "levels of the glass in our DFT code, once with HSE06 and twice with dielectric-dependent PBE0, 6 runs (96 atoms): 219 to 390 s each on 16 vCPUs (AMD EPYC, Intel Xeon)."]}